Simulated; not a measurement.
{"formula": "BS2", "space_group": "P2_1/c", "property": "surface energy and band edges", "of": {"face": "(1 0 -1)", "termination": "S (out of BS), with 2 S at 0.82 Å, B (out of BS) at 1.21 Å, S at 1.72 Å, B at 2.06 Å, B at 2.29 Å, S at 2.63 Å and BS at 3.11 Å beneath it as cut"}, "method": {"name": "r²SCAN+rVV10 on a slab, with HSE06 for the band edges that are marked so", "program": "dft", "known_error": "In our tests on ten faces, ionisation energies were on average 0.4 eV off in HSE06 and 0.8 in r²SCAN, and up to 1.1 and 1.7 too low (MgO), and seven faces' affinities 0.3 and 0.4 eV off on average, and up to 0.9 and 1.2; the surface energy is untested."}, "notes": ["Layers, chains or molecules can stay where the learned potential left them, with forces under the limit, so the outer atoms' moves are unsure.", "The cut isn't flat, but goes round some atoms.", "The cut breaks no bond between nearest neighbours.", "The slab is bare and stoichiometric. A learned potential (PET-OMat) chose its cut and starting positions, from which r²SCAN+rVV10 relaxed it, with its middle held. A reconstruction may have been missed.", "The remaining notes are on the crystal's structure and ground state.", "The gap in r²SCAN+rVV10 is typically 20 to 30% too narrow, by our tests."], "structure": {"cell": {"a": 6.806, "b": 10.544, "c": 7.683, "beta": 117.68}, "sites": [["B", "4e", 0.02, 0.1344, 0.2516], ["B", "4e", 0.1728, 0.6334, 0.7655], ["S", "4e", 0.0832, 0.1977, 0.759], ["S", "4e", 0.2451, 0.5857, 0.2753], ["S", "4e", 0.245, 0.0329, 0.2728], ["S", "4e", 0.3886, 0.7393, 0.7845]], "relaxed_in": "r²SCAN+rVV10", "starting_structure": "a calculated one from the Materials Cloud three-dimensional crystals database, as copied in the data set Massive Atomic Diversity", "slab": {"atoms": 96, "thickness_A": 24.6, "surface_cell": {"a": 7.53, "b": 10.54, "gamma": 90.0}}}, "values": {"surface_energy_J_per_m2": 0.17, "ionisation_energy_eV": 6.03, "electron_affinity_eV": 3.41, "ionisation_energy_hse06_eV": 6.43, "electron_affinity_hse06_eV": 3.16, "gap_at_face_eV": 2.62, "tensile_surface_stress_averaged_over_directions_N_per_m": 0.0, "outer_atoms_move_out_from_slab_middle_A": {"S": 0.04}}, "ground_state": {"method": "r²SCAN+rVV10", "program": "dft", "energy_above_hull_meV_per_atom": 0, "magnetic_order": "none"}, "run_times": {"this_property": ["The learned potential PET-OMat, first guess at the structure, which DFT may not use (24 atoms): 14 s on 4 vCPUs (AMD EPYC).", "The learned potential PET-OMat, screening and relaxations of candidate slabs, 5 runs: from 76 s (at most 128 atoms, 1 face) to 5.5 min (at most 128 atoms, 12 faces) on 16 vCPUs, summing to 14 min.", "r²SCAN+rVV10 relaxation in a fixed cell, 6 runs (6 k-points, cell with vacuum): from 20 s (48 atoms, 4 steps) to 30 s (96 atoms, 3 steps) on 16 vCPUs (AMD EPYC), summing to 2.5 min.", "r²SCAN+rVV10 single point, 9 runs (cell with vacuum): from 11 s (48 atoms, 6 k-points) to 39 s (96 atoms, 6 k-points) on 16 vCPUs (AMD EPYC), summing to 2.9 min.", "r²SCAN+rVV10 single point, 3 runs (24 atoms, 24 k-points): 13 to 44 s each on 4 vCPUs, summing to 97 s.", "r²SCAN+rVV10 single point with band energies, 3 runs (6 k-points, cell with vacuum): from 37 s (72 atoms, bands at 17 k-points) to 75 s (96 atoms, bands at 14 k-points) on 16 vCPUs (AMD EPYC), summing to 3.0 min.", "r²SCAN+rVV10 single point with band energies, 2 runs (24 atoms, bands at 1 k-point): 13 s (18 k-points) and 15 s (24 k-points) on 4 vCPUs (AMD EPYC).", "HSE06 single point with band energies (24 atoms, 24 k-points, bands at 3 k-points): 31 s on 32 vCPUs (AMD EPYC).", "HSE06 single point, 3 runs (4 k-points, cell with vacuum): from 9.7 min (48 atoms) to 77 min (72 atoms) on 16 vCPUs (AMD EPYC), summing to 2.3 h.", "Together these used 43 vCPU-hours.", "These runs were for 3 cuts of its faces together."]}}